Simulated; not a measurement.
{"film": "amorphous In–Ga–Zn oxide (In:Ga:Zn = 2:1:2)", "defect": "an oxygen vacancy", "method": "Plane-wave PAW DFT in VASP 6.6.1, with the potentials In_d, Ga_d_GW, Zn, O and H, at 450 eV, in a periodic amorphous cell of about 72 metal atoms, made self-consistent at the one k-point (¼, ¼, ¼). Each run begins with a rough one in PBEsol, which in a charged cell gives a BRMIX warning, as it starts from neutral atoms. Every run is a single point at a structure that r²SCAN relaxed in our DFT code, in a cell that a learned potential had quenched. A defect's structure is a minimum from a search about one site. It needn't be the lowest there, nor its charge the stable one. The cell has one defect for about 100 O, and a uniform background cancels any charge. Its O are matched to the perfect film's by the least movement, which also names any vacant site, and a distance from the defect is from the nearest of that site and its H. r²SCAN and LAK are meta-GGAs, and HSE06 is a screened hybrid. A quadrupole coupling, as NMR sees it, is C_Q = eQV_zz/h, where V_zz is the largest principal value in size of the electric field gradient at the nucleus, with the atoms at rest and no spin. η is that tensor's asymmetry, from 0 to 1, and near 1 the sign of C_Q means little. Q is 2.85783 for ²H, −25.58 for ¹⁷O, 772 for ¹¹⁵In, 107 for ⁷¹Ga and 122 for ⁶⁷Zn, in mb (Pyykkö, Mol. Phys. 116, 1328, 2018), the last good to 8%. The cores are frozen, so their polarisation is left out. The atoms described are any H, any hydroxyl's O, the nearest metal to any H on metal and, where electrons are trapped, the nearby metal or pair of metals whose spheres gain most s electrons in r²SCAN. Beside an H, those must also match the metals that hold the electrons in our DFT code. If that leaves no O or no metal, the most changed one is added, which is that within 4 Å whose 1s level the defect moves most, up or down. In, Ga and Zn count as bonded to O within 2.65, 2.35 and 2.5 Å, and to H within 2.45, 2.2 and 2.25, and H to O within 1.3.", "film's_making": "The film is modelled by 7 cubic, periodic and stoichiometric cells of 161 atoms, with no surface and no hydrogen of their own. A learned potential cooled each from a melt, at 10 K/ps from 1,900 to 700 K, at no pressure. 1 more of this film's cells was dropped for beginning to crystallise. r²SCAN relaxed the cells to zero pressure, though a cube keeps a shear stress of about 1 GPa, and aged them: it put a vacancy (neutral, and +2) or a proton at each O, or a hydride beside each metal atom, relaxed, undid that and relaxed again, and kept any form that was over 0.04 eV lower with no O–O or metal–metal bond. A wider search can still find lower ones. A sputtered or ALD film isn't made so, and its structure may differ.", "known_errors": "Against PySCF's r²SCAN with all electrons in 11 small molecules, the gradients at In, Ga and Zn were on average 10 to 12% too small with the usual potentials, and 2 to 4% with semicore ones, which free the next s and p shells. With either they were about 4% too small at O, and 3% too large at H. In four cells of amorphous InGaZnO₄, semicore potentials raised In's by 10%, Ga's by 9% and Zn's by 4%. No value here is corrected for that. In five defects' cells with the usual potentials, a cutoff of 600 eV or four k-points moved an element's in r²SCAN by under 1% on average. No larger cell was tried, and no second code has repeated a film.", "lab_check": "Against seven measured couplings of Zn, Ga and O in crystalline oxides and hydroxides, r²SCAN's median miss was 20%, which misses our bar of 15%, LAK's 20% and HSE06's 18%. r²SCAN's were 20 to 26% too small at three Ga, 43% at the one Zn, and up to 17% too large at three O. With semicore potentials, which we tried afterwards, its median miss was 18%. We found none at In or H, or in a film.", "series": "Quadrupole couplings: oxygen vacancies in amorphous In–Ga–Zn oxide (In:Ga:Zn = 2:1:2)", "cell": {"name": "cell 5, site 114, from a later search", "atoms_with_no_defect": "In28 Ga14 Zn28 O91", "side_Å": 12.76, "film's_density_g/cm³": 6.03}, "charge": "+2", "metals_about_the_vacant_site_in_the_perfect_film": "In2GaZn", "atoms_within_4_Å_of_the_defect_or_described_below,_by_their_numbers_in_this_cell,_xyz_in_Å": "the vacant site: 0.00 0.00 0.00; Zn 50: -1.17 -1.04 -1.29; O 100: -1.84 -1.11 0.56; O 86: 0.00 0.05 -2.29; Ga 37: 1.86 1.70 -0.01; In 17: -1.73 0.44 1.89; O 114: 2.60 0.16 -0.65; In 19: 1.83 -1.89 -0.58; O 147: 1.37 1.57 1.76; Ga 28: -0.32 1.86 -2.09; O 140: -0.08 -2.73 -1.02; O 70: 1.80 -1.81 1.48; O 122: -2.05 1.69 -1.39; O 111: 0.74 2.78 -0.90; O 146: -1.37 2.46 1.28; O 143: -0.35 -0.36 3.22; In 4: 1.80 -0.22 2.79; Zn 56: -1.15 -3.45 0.48; O 101: -2.94 -1.35 -2.05; Ga 33: -2.47 2.95 -0.16; O 72: 2.23 -1.68 -2.68", "about_this_form": ["A wider search in r²SCAN has since found a lower form at this site and charge."], "nuclei": [{"nucleus": "¹⁷O of atom 100", "is": "the most changed O within 4 Å", "neighbours_(and_how_many_O_each_metal_has)": "Zn at 1.97 Å (4 O), In at 2.05 Å (4 O), In at 2.17 Å (6 O), Zn at 2.44 Å (5 O)", "from_the_defect_Å": 2.22, "in_the_perfect_film": "In at 2.06 Å (6 O), In at 2.08 Å (5 O), Zn at 2.09 Å (5 O), Zn at 2.20 Å (5 O)", "moved_from_there_Å": 0.41, "in_the_perfect_film_in_r²SCAN": {"C_Q_MHz": 3.17, "η": 0.84}, "C_Q_MHz": {"r²SCAN": -3.71, "LAK": -3.44, "HSE06": -3.96}, "η": {"r²SCAN": 0.79, "LAK": 0.82, "HSE06": 0.77}}, {"nucleus": "⁷¹Ga of atom 37", "is": "the most changed metal within 4 Å", "neighbours": "O at 1.79, 1.82, 1.84 and 1.90 Å; nearest metal In at 2.83 Å", "from_the_defect_Å": 2.52, "in_the_perfect_film": "O at 1.81, 1.82, 1.83 and 1.86 Å; nearest metal Ga at 2.88 Å", "moved_from_there_Å": 0.72, "in_the_perfect_film_in_r²SCAN": {"C_Q_MHz": -11.3, "η": 0.43}, "C_Q_MHz": {"r²SCAN": 18.1, "LAK": 18.0, "HSE06": 18.6}, "η": {"r²SCAN": 0.85, "LAK": 0.85, "HSE06": 0.87}}], "other_atoms_within_4_Å": {"columns": "the atom (and its neighbours), its distance from the defect in Å, C_Q in MHz in the perfect film in r²SCAN, the same here in r²SCAN, LAK and HSE06, and η here in r²SCAN", "rows": ["Zn 50 (4 O, was 5 O) 2.03 19.2 21.3 21.6 22.0 0.90", "O 86 (InGaZn, was In2GaZn) 2.29 -2.98 4.17 3.90 4.37 0.63", "In 17 (4 O, was 5 O) 2.60 126 215 211 225 0.55", "O 114 (In2GaZn) 2.69 -1.59 -2.97 -2.84 -3.07 0.65", "In 19 (5 O, was 6 O) 2.69 -195 -203 -203 -216 0.44", "O 147 (InGa2) 2.73 5.43 5.26 5.02 5.38 0.15", "Ga 28 (4 O) 2.82 23.3 14.7 14.6 15.2 0.44", "O 140 (In2Zn2) 2.92 -2.41 -2.23 -2.06 -2.41 0.69", "O 70 (In2Zn) 2.95 4.88 5.47 5.07 5.75 0.64", "O 122 (Ga2Zn) 3.00 5.56 5.44 5.11 5.64 0.29", "O 111 (InGa2) 3.02 5.31 5.32 4.98 5.54 0.32", "O 146 (InGa2) 3.09 5.51 6.21 5.90 6.36 0.31", "O 143 (In3Zn) 3.26 -2.58 -2.91 -2.68 -3.13 0.17", "In 4 (5 O) 3.33 110 132 132 139 0.38", "Zn 56 (5 O) 3.67 -6.1 21.8 22.3 22.1 0.48", "O 101 (InZn3) 3.83 1.70 1.70 1.67 1.71 0.86", "Ga 33 (4 O) 3.85 15.8 19.0 18.9 19.5 0.54", "O 72 (In2Zn2) 3.87 -3.03 -2.80 -2.63 -3.00 0.25"]}, "run_times": ["r²SCAN ground state, with core levels and field gradients, in VASP, 2 runs (160 to 161 atoms): 564 to 633 s each on 16 vCPUs (AMD EPYC).", "LAK ground state, with core levels and field gradients, in VASP (160 atoms): 807 s on 16 vCPUs (AMD EPYC).", "HSE06 ground state, with core levels and field gradients, in VASP (160 atoms): 3,555 s on 16 vCPUs (AMD EPYC)."]}